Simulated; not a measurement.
{"formula": "HfGeSe4", "space_group": "Cmc2_1", "property": "orbital make-up of the electronic states", "method": {"name": "r²SCAN+rVV10, with Löwdin's projections of the states", "program": "our DFT code", "known_error": "In our tests on 61 crystals, our DFT code and VASP agreed within 0.05 eV on a centre and 1 point on a share nine times in ten, but another choice of orbitals often changes a share by 10 to 60% of itself, and typically moves a centre by 0.1 eV, or by 0.3 for an early metal's d and 0.7 for a metal's p."}, "notes": ["Our DFT code projects the states on free atoms' orbitals, made orthogonal by Löwdin's method, and our own script averages over energy, so counts and shares are approximate.", "A shell's centre is the mean energy of the middle 80% of its filled states, over all its element's atoms, and its marks are the means around their 10% and 90% points. Its count includes its share of the bonds, so a formally empty shell has one too.", "Energies are from the valence-band top, and states are counted down to −17 eV. A shell may have gaps between its marks, so its centre is a mean and needn't be a level. Weight in a distant band can pull a mark far out, and the centre too.", "The shares of the highest filled and the lowest empty state are means over any states that are degenerate with them. Those within 0.3 eV can differ, since a flatter band nearby can outweigh that state.", "The rest of the states lies in shells that aren't named, such as most elements' outer s, or in no orbital, as between the atoms. Most metals' empty p shells aren't projected on, so their neighbours' counts and shares take in part of that weight.", "These states are calculated without spin–orbit coupling, which would split Hf 5d and Se 4p."], "caution": "The crystal's structure or ground state is in some doubt; see the notes after the results.", "structure": {"cell": {"a": 3.718, "b": 15.115, "c": 10.38}, "sites": [["Hf", "4a", 0, 0.1521, 0], ["Ge", "4a", 0, 0.2776, 0.2006], ["Se", "4a", 0, 0.1173, 0.7328], ["Se", "4a", 0, 0.2261, 0.4256], ["Se", "4a", 0, 0.4032, 0.6777], ["Se", "4a", 0, 0.4791, 0.4787]], "relaxed_in": "r²SCAN+rVV10", "starting_structure": "a calculated one from the Alexandria database"}, "values": {"filled_shells": {"Hf 5d": {"electrons_per_atom": 2.9, "centre_eV": null, "lower_mark_eV": null, "upper_mark_eV": -1.3}, "Ge 4s": {"electrons_per_atom": 1.5, "centre_eV": -8.23, "lower_mark_eV": -13.6, "upper_mark_eV": -2.6}, "Ge 4p": {"electrons_per_atom": 2.2, "centre_eV": null, "lower_mark_eV": null, "upper_mark_eV": -1.5}, "Se 4p": {"electrons_per_atom": 4.3, "centre_eV": -3.31, "lower_mark_eV": -6.1, "upper_mark_eV": -1.4}}, "shares_within_0.3_eV_of_the_valence_band_top_percent": {"Se 4p": 62, "Hf 5d": 17, "Ge 4p": 12, "Ge 4s": 7, "the rest": 3}, "shares_within_0.3_eV_of_the_conduction_band_bottom_percent": {"Hf 5d": 44, "Se 4p": 38, "Ge 4p": 7, "Ge 4s": 2, "the rest": 9}, "shares_of_the_highest_filled_state_percent": {"Se 4p": 64, "Hf 5d": 17, "Ge 4p": 10, "Ge 4s": 7, "the rest": 3}, "shares_of_the_lowest_empty_state_percent": {"Se 4p": 50, "Hf 5d": 24, "Ge 4p": 12, "Ge 4s": 2, "the rest": 12}}, "ground_state": {"method": "r²SCAN+rVV10", "program": "our DFT code", "energy_above_hull_meV_per_atom": 47, "magnetic_order": "none"}, "notes_on_the_results": {"notes": ["Part of Hf 5d lies far down, among the s bands, which pull its lower mark down to −11.1 eV, and can pull its centre too, which comes out at −3.57 eV, so neither is given as a value.", "Part of Ge 4p lies far down, among the s bands, which pull its lower mark down to −13.3 eV, and can pull its centre too, which comes out at −4.67 eV, so neither is given as a value.", "The remaining notes are on the crystal's structure and ground state.", "At its size, the gap in r²SCAN+rVV10 is typically 20 to 40% too narrow, by our tests, and can be under half the real one."]}, "run_times": {"this_property": ["Our DFT code, r²SCAN+rVV10 single point with density of states (12 atoms, 192 k-points, 1,350-point k-mesh for the density of states): 1.7 min on 16 vCPUs (AMD EPYC)."]}}